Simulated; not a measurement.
{"formula": "V3Se2S2", "space_group": "C2/m", "property": "altermagnetism and spin splitting", "method": {"name": "r²SCAN", "program": "dft", "known_error": "Its classing of a given order agreed with a second analysis for all 137 antiferromagnets in our tests, so it is as sure as the calculated order and structure."}, "notes": ["These values belong to the calculated collinear order, which may well not be the real one, and another order would have others.", "The remaining notes are on the crystal's structure and ground state.", "r²SCAN can give a metal moments that are too large, or that the real one lacks, and can choose the wrong order.", "r²SCAN's large moments on V made several metals' volumes over 5% too large in our tests."], "caution": "The crystal's structure or ground state is in some doubt; see the notes after the results.", "values": {"is_altermagnet": false, "largest_spin_moment_within_a_sphere_μB": 1.85}, "structure": {"cell": {"a": 13.225, "b": 3.537, "c": 6.189, "beta": 118.33}, "sites": [["V", "2a", 0, 0, 0], ["V", "4i", 0.26, 0, 0.3044], ["Se", "4i", 0.3663, 0, 0.0339], ["S", "4i", 0.1204, 0, 0.4414]], "relaxed_in": "r²SCAN", "starting_structure": "a calculated one from the Alexandria database"}, "ground_state": {"method": "r²SCAN", "program": "dft", "energy_above_hull_meV_per_atom": 0, "magnetic_order": "antiferromagnetic"}, "notes_on_the_results": {"notes": ["In the calculated order, spins are parallel out to 3.04 Å, and opposed in half of the V2–V2 pairs at 3.11 Å and in all of the V1–V1 pairs at 3.54 Å. An element's sites are numbered as they come in the structure. The real crystal's pattern can be another.", "It isn't an altermagnet, since a translation takes one spin's atoms to the other's, which makes the two spins' bands the same at every k-point. None of the orders that were searched is one.", "The remaining notes are on the crystal's structure and ground state.", "In its magnetic order, a distortion strains the crystal by up to 0.9% and shifts atoms by up to 0.03 Å, which is averaged out in the structure that is given.", "The ground state's bands, in r²SCAN, touch or overlap only slightly, and that functional can close a real gap."]}}